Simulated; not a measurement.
{"formula": "PbMgIn2I6", "space_group": "R3", "property": "Bader charges", "method": {"name": "r²SCAN+rVV10, with Bader's analysis of the density", "program": "our DFT code", "known_error": "In our tests on over 100 crystals, our DFT code's and VASP's mean charges of an element differed by 0.01 e in the median, and by about 0.3 e at most, in perchlorates, where our DFT code's match a calculation with all the electrons."}, "notes": ["A Bader charge is not an oxidation state: in a salt it's usually smaller, and in an alloy it also counts how the atoms share the space.", "Our own script averages the atoms' charges, and gives any maximum of the density on a bond between two like atoms of a non-metal or metalloid to those atoms.", "The values leave out spin–orbit coupling.", "The remaining notes are on the crystal's structure and ground state.", "Without spin–orbit coupling, the gap in r²SCAN+rVV10 of a halide of Tl or Pb is typically about 10% too narrow.", "With spin–orbit coupling a gap in r²SCAN+rVV10 is usually too narrow, so it needn't be nearer the real one than the gap without."], "values": {"mean_charges_e": {"Pb": 1.03, "Mg": 1.68, "In": 0.66, "I": -0.67}, "mean_basin_volumes_Å3": {"Pb": 26.4, "Mg": 6.6, "In": 34.9, "I": 50.6}}, "structure": {"cell": {"a": 8.32, "c": 20.424}, "sites": [["Pb", "3a", 0, 0, 0], ["Mg", "3a", 0, 0, 0.4982], ["In", "3a", 0, 0, 0.2863], ["In", "3a", 0, 0, 0.7916], ["I", "9b", 0.0117, 0.4095, 0.2405], ["I", "9b", 0.0795, 0.7181, 0.0782]], "relaxed_in": "r²SCAN+rVV10", "starting_structure": "a calculated one from the Alexandria database"}, "ground_state": {"method": "r²SCAN+rVV10", "program": "our DFT code", "energy_above_hull_meV_per_atom": 79, "magnetic_order": "none"}, "run_times": {"this_property": ["Our DFT code, r²SCAN+rVV10 single point with Bader charges (10 atoms, 98 k-points): 74 s on 4 vCPUs (Intel Xeon)."]}}